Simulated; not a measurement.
{"formula": "Zn3Te2Se", "space_group": "Cc", "property": "Seebeck coefficient against doping and temperature", "of": {"carriers": "electrons"}, "method": {"name": "Boltzmann equation at a constant relaxation time, on HSE06's bands with spin–orbit coupling, as our own script fitted them to its levels and r²SCAN's", "program": "The DFT code and BoltzTraP2 26.3.1"}, "notes": ["BoltzTraP2 interpolated the bands from 194 k-points that symmetry leaves distinct, and misses further points near the edges by about 1 meV.", "Each mass is that of one parabolic band with as many electrons and the same conductivity or Seebeck coefficient.", "The values without an axis are for grains of all orientations side by side. In so low a symmetry the axes are the conductivity's principal ones, which are found anew at each doping and temperature.", "While one sign of carrier conducts, the coefficient depends on how the relaxation time changes with energy, and not on its length. The second set of values has scattering in proportion to the density of states, which in doped crystals missed measurements by more, nearly always falling short, and sometimes had the wrong sign.", "Doping only moves the Fermi level in the static crystal's bands, which is crude at 10²¹ per cm³. Phonon drag and polarons are left out, and whether the crystal can be so doped or so heated isn't calculated.", "The remaining notes are on the crystal's structure and ground state.", "The gap in r²SCAN+rVV10 is typically 20 to 30% too narrow, by our tests.", "With spin–orbit coupling a gap in r²SCAN+rVV10 is usually too narrow, so it needn't be nearer the real one than the gap without."], "caution": "Some of these results are doubtful; see the notes after them.", "values": {"net_doping_per_cm3": [1e+18, 1e+19, 1e+20, 1e+21], "seebeck_coefficient_microvolt_per_K": {"300 K": [-230, -80, -22, null], "600 K": [-319, -143, -55, null], "900 K": [-378, -194, -97, null]}, "seebeck_coefficient_with_scattering_by_density_of_states_microvolt_per_K": {"300 K": [-182, -47, -2, null], "600 K": [-264, -94, 1, null], "900 K": [-315, -132, -5, null]}, "seebeck_coefficient_by_axis_microvolt_per_K": {"best conducting": {"300 K": [-230, -80, -23, null], "600 K": [-319, -143, -58, null], "900 K": [-378, -194, -103, null]}, "second": {"300 K": [-230, -80, -22, null], "600 K": [-319, -143, -54, null], "900 K": [-379, -195, -93, null]}, "third": {"300 K": [-230, -80, -22, null], "600 K": [-320, -142, -53, null], "900 K": [-378, -193, -94, null]}}, "conductivity_over_relaxation_time_1e18_per_ohm_m_s": {"300 K": [0.21, 2.0, 13, null], "600 K": [0.2, 1.9, 13, null], "900 K": [0.18, 1.7, 13, null]}, "conductivity_over_relaxation_time_by_axis_1e18_per_ohm_m_s": {"best conducting": {"300 K": [0.22, 2.0, 14, null], "600 K": [0.2, 1.9, 13, null], "900 K": [0.18, 1.8, 13, null]}, "second": {"300 K": [0.21, 2.0, 14, null], "600 K": [0.2, 1.9, 13, null], "900 K": [0.18, 1.7, 13, null]}, "third": {"300 K": [0.21, 2.0, 13, null], "600 K": [0.2, 1.9, 13, null], "900 K": [0.18, 1.7, 12, null]}}, "fermi_level_above_the_conduction_band_bottom_eV": {"300 K": [0.0, 0.12, 0.48, null], "600 K": [-0.06, 0.1, 0.47, null], "900 K": [-0.14, 0.07, 0.43, null]}, "conductivity_mass_in_electron_masses": {"300 K": [0.13, 0.14, 0.21, null], "600 K": [0.14, 0.15, 0.21, null], "900 K": [0.15, 0.16, 0.22, null]}, "seebeck_mass_in_electron_masses": {"300 K": [0.12, 0.13, 0.16, null], "600 K": [0.13, 0.13, 0.2, null], "900 K": [0.14, 0.14, 0.25, null]}, "highest_power_factor_over_relaxation_time_1e10_W_per_m_K2_s": {"300 K": 1.4, "600 K": 4.9, "900 K": 17}, "doping_at_that_power_factor_per_cm3": {"300 K": 4e+18, "600 K": 1e+20, "900 K": 1e+20}, "seebeck_coefficient_at_that_power_factor_microvolt_per_K": {"300 K": -135, "600 K": -57, "900 K": -101}, "with_a_coefficient_of_at_least_100_microvolt_per_K": {"highest_power_factor_over_relaxation_time_1e10_W_per_m_K2_s": {"600 K": 3.8}, "doping_at_that_power_factor_per_cm3": {"600 K": 1e+19}, "seebeck_coefficient_at_that_power_factor_microvolt_per_K": {"600 K": -135}}, "gap_of_these_bands_eV": 1.99}, "structure": {"cell": {"a": 7.269, "b": 12.589, "c": 7.265, "beta": 109.43}, "sites": [["Zn", "4a", 0, 0.0751, 0], ["Zn", "4a", 0.0044, 0.2396, 0.5187], ["Zn", "4a", 0.0268, 0.4165, 0.0199], ["Te", "4a", 0.3847, 0.0846, 0.1374], ["Te", "4a", 0.3854, 0.253, 0.6371], ["Se", "4a", 0.3853, 0.42, 0.1382]], "relaxed_in": "r²SCAN+rVV10", "starting_structure": "a calculated one from the Alexandria database"}, "ground_state": {"method": "r²SCAN+rVV10", "program": "dft", "energy_above_hull_meV_per_atom": 13, "magnetic_order": "none"}, "notes_on_the_results": {"notes": ["The bands are r²SCAN's, corrected by a fit to HSE06's own levels at 38 k-points. Near the edges the fit misses a point that is left out of it by about 2 meV, on average.", "The bands have a gap of 1.99 eV, against a gap of 1.54 eV in r²SCAN with spin–orbit coupling.", "Within 0.3 eV of their bottom, the conduction bands have minima at Γ (one valley).", "A null Seebeck coefficient at one doping is where the Fermi level would lie over 0.5 eV beyond the gap, which wasn't calculated.", "The highest power factor is sought among the dopings of 10¹⁷ to 10²¹ per cm³ that give the coefficient the carriers' own sign, and leave the Fermi level within 0.5 eV of the gap. At 600 and 900 K it is still rising at one of those limits. At 600 K its coefficient is under 100 μV/K in size, so the carriers' own conduction of heat would leave a poor thermoelectric."], "on_the_method": {"known_error": "In our only tests with gaps over 1 eV in r²SCAN, on three oxides and TiCoSb, whose gaps reach 2.2 eV, it fell short of all 14 measured coefficients, typically by a third."}}, "run_times": {"this_property": ["r²SCAN single point, 2 runs (12 atoms): 22 s (5×5×5 k-mesh) and 29 s (36 k-points) on 4 vCPUs.", "r²SCAN single point with band energies, 2 runs (12 atoms, 36 k-points): 11 s (bands at 83 k-points) and 11 s (bands at 19 k-points) on 16 vCPUs (AMD EPYC).", "r²SCAN+SOC single point with band energies, 8 runs (12 atoms, 36 k-points): from 16 s (bands at 8 k-points) to 62 s (bands at 55 k-points) on 16 vCPUs, summing to 4.9 min.", "Gaussian-process model of a hybrid's correction to the bands, 3 runs: 2 s each on 4 vCPUs (AMD EPYC), summing to 6 s.", "HSE06+SOC single point with band energies, 4 runs (12 atoms, 18 k-points, light settings): from 99 s (bands at 6 k-points) to 3.5 min (bands at 9 k-points) on 32 vCPUs, summing to 11 min.", "BoltzTraP2, band interpolation and Boltzmann transport (12 atoms, 14 bands, 194 irreducible k-points): 23 s on 4 vCPUs (AMD EPYC).", "BoltzTraP2, band interpolation and search for valleys (12 atoms, 14 bands, 194 irreducible k-points): 13 s on 4 vCPUs (AMD EPYC).", "Together these used 7.6 vCPU-hours."]}}